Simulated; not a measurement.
{"formula": "Sn(IO3)4", "space_group": "P-1", "property": "point defect", "of": {"defect": "O vacancy", "site": ["O", "2i", 0.2672, 0.1377, 0.5533]}, "method": {"name": "r²SCAN+rVV10 supercell at one k-point, searched from several starting structures in PBEsol, corrected for its size, and set against HSE06's band edges", "program": "VASP 6.6.1, with our DFT code for the band edges and the permittivity, and pydefect 0.10.1 for the correction", "known_error": "Seven anion vacancies' levels were 0.6 eV from measured ones on average; formation energies were 0.5 eV off for Schottky and Frenkel pairs, nearly all in halides, and a like calculation of neutral oxygen vacancies was 0.8 eV off."}, "notes": ["The remaining notes are on the crystal's structure and ground state.", "The gap in r²SCAN+rVV10 is typically 20 to 30% too narrow, by our tests."], "caution": "Some of these results are doubtful; see the notes after them.", "structure": {"cell": {"a": 5.054, "b": 6.196, "c": 8.338, "alpha": 88.43, "beta": 88.81, "gamma": 89.26}, "sites": [["Sn", "1a", 0, 0, 0], ["I", "2i", 0.0142, 0.2946, 0.6544], ["I", "2i", 0.4969, 0.2293, 0.2598], ["O", "2i", 0.1435, 0.2515, 0.8605], ["O", "2i", 0.1585, 0.563, 0.6209], ["O", "2i", 0.2143, 0.0563, 0.2], ["O", "2i", 0.2672, 0.1377, 0.5533], ["O", "2i", 0.3057, 0.7996, 0.9261], ["O", "2i", 0.3479, 0.4818, 0.2094]], "relaxed_in": "r²SCAN+rVV10", "starting_structure": "a measured one from the Crystallography Open Database"}, "values": {"host_band_gap_eV": 4.21, "stable_charges": [2, 0], "further_charges_may_be_stable": true, "transition_levels": [{"charges": "+2/0", "above_valence_band_eV": 1.76, "below_conduction_band_eV": 2.45}], "formation_energy_with_fermi_level_at_valence_band_top_eV": {"+2": -1.74, "+1": 0.17, "0": 1.77}, "formation_energy_with_fermi_level_in_mid_gap_eV": 1.77, "growth_for_these_energies": {"chemical_potentials_from_elements_at_0_K_eV": {"O": 0.0}, "in_equilibrium_with": ["solid I₂O₅ from the Materials Project"]}, "capture_of_a_carrier": {"charge_before": 2, "captures": "electron", "zero_phonon_line_eV": 2.3, "relaxation_energy_eV": 1.36, "mean_phonon_energy_meV": 26, "huang_rhys_factor": 52.0, "classical_barrier_to_nonradiative_capture_eV": 0.16, "emission_peak_if_radiative_eV": 0.94, "emission_width_at_300_K_eV": 0.65}}, "ground_state": {"method": "r²SCAN+rVV10", "program": "our DFT code", "energy_above_hull_meV_per_atom": 4, "magnetic_order": "none"}, "notes_on_the_results": {"notes": ["Charges from +2 to 0 were calculated, in a supercell of 68 atoms whose images lie 10.3 Å apart. There, at one mean-value k-point, away from Γ, VASP relaxed seven defect structures with PBEsol, and then, with r²SCAN+rVV10, the best at each charge that the defect held. A relaxation stops, often at its first step in the second functional, once it is predicted to gain under 4 meV more in the first or 8 meV in the second, and that gain is counted. One that runs out of steps may have up to 50 meV left. The size correction (after Kumagai and Oba) uses a static permittivity of 8.3 to 13.5 by axis. Of three sites it is on the one that is lowest at a charge of +2, by 1.00 and 1.06 eV in PBEsol. Its other charges were started only there, and on another site its levels may differ. Of the six sites that O has, only three were calculated.", "Aligned by the mean electrostatic potential, HSE06's valence-band top lies 0.60 eV below r²SCAN+rVV10's, and its conduction-band bottom 0.29 eV above r²SCAN+rVV10's, whose gap is 3.32 eV with the supercell's settings. These values leave out spin–orbit coupling, which narrows the ground state's gap by 0.04 eV. Unless it is said below, a deep level stays put while those edges move, so its depth changes by that edge's shift.", "The level (+2/0) takes more than one electron at once (negative U), and there the charge +1 lies 0.15 eV higher.", "At a charge of +2, its nearest I (at first 1.81 Å away) moves about 0.6 Å outwards. At a charge of 0, its nearest I (at first 1.81 Å away) moves about 0.25 Å inwards.", "By these energies the crystal can't form from I₂ and O₂ at 1000 K and 1 bar (−1.06 eV for I and −1.10 eV for O), so, of the growths that its competing phases allow, the one that needs the least of those gases is taken, whether or not it is the best. These energies put the crystal 4 meV per atom above its competing phases of other formulas, which is within the functional's error, so it is taken as level with them, which narrows the chemical potentials' range or fixes them.", "At a charge of +2 the defect can capture an electron from the conduction-band bottom, which frees 2.30 eV. The atoms then move, by 8.1 amu^½ Å in mass-weighted distance, and give 1.36 eV to phonons, so the emission peaks at 0.94 eV. Of that relaxation, 0.10 eV is the correction for the cell's size, mostly for the ions' polarisation beyond it. The motion and its forces are only those within the cell. By the forces that set off that motion, the phonons' mean energy is 26 meV, and so the Huang–Rhys factor is 52. That makes the band 0.44 eV wide at half its height in the cold, and 0.65 eV at 300 K. The two states' parabolas cross 0.16 eV up, which is the classical barrier to capture without light. Any error in HSE06's gap passes into these energies. This capture is at the level (+2/+1), 1.91 eV above the valence-band top and 2.30 eV below the conduction-band bottom. That isn't among the levels above, since the state at a charge of +1 misses being stable by 0.15 eV where it comes nearest. In that state, with one unpaired electron and 44% of the atoms' spin on one I, its nearest I (at first 1.81 Å away) moves about 0.1 Å outwards. Stiff modes rule the phonons' mean energy, so the Huang–Rhys factor is a lower bound. The electron is taken from its band's edge, though by this method it first traps itself in this crystal, by 0.72 eV, which would lower the zero-phonon line by as much. In our tests in GaN, this method's emission peaks were 0.15 to 0.9 eV too low.", "No run was made at a negative charge, since the search stops where PBEsol shows no level of the defect's own for more electrons, so such a state isn't ruled out.", "With the Fermi level less than 0.87 eV above the valence-band top its energy is below zero, so it would form until it had pushed the Fermi level back.", "HSE06 often makes so wide a gap too narrow, by a few tenths of an eV or, in the widest, by over 2 eV, so levels may lie further from one edge or both than is given, and one just inside the true gap may be missed. The edges' error also passes into the formation energies of charged states, and of those with a shallow or localised carrier."]}, "run_times": {"this_property": ["Our DFT code, r²SCAN single point (17 atoms, 36 k-points): 15 s on 4 vCPUs (AMD EPYC).", "Our DFT code, r²SCAN single point (17 atoms, 144 k-points): 12 s on 16 vCPUs (AMD EPYC).", "Our DFT code, r²SCAN single point with band energies, 3 runs (17 atoms, 36 k-points): from 8 s (bands at 30 k-points) to 17 s (bands at 131 k-points) on 16 vCPUs (AMD EPYC), summing to 35 s.", "Our DFT code, HSE06 single point with band energies (17 atoms, 24 k-points, bands at 5 k-points): 77 s on 16 vCPUs (AMD EPYC).", "Our DFT code, r²SCAN single point with band energies (17 atoms, 72 k-points, bands at 4 k-points): 8 s on 16 vCPUs (AMD EPYC).", "Our DFT code, r²SCAN DFPT Γ-point phonons, permittivity and Born charges with their ground state (17 atoms, 36 k-points, further k-points of its own for the field's response): 36 s on 16 vCPUs (AMD EPYC).", "pydefect, finite-size charge corrections, 10 runs: 2 to 3 s each on 4 vCPUs, summing to 22 s.", "Its runs, timed or not, include those on the perfect crystal, and any on an element, but not those behind its hull of competing phases."]}}